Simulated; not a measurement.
{"material": "amorphous La₀.₇Sc₀.₃O₁.₀₉N₀.₂₇ on 4H-SiC", "family": "amorphous insulators on GaN and silicon carbide", "design": {"channel": "4H-SiC", "host": "La", "guest": "Sc", "share": 0.3, "nitrogen": 0.2}, "what": "band alignment of amorphous La₀.₇Sc₀.₃O₁.₀₉N₀.₂₇ on 4H-SiC(0001)", "method": "The line-up is the mean of 10 stacks in r²SCAN, and the insulator's edges are the median of 6 vibrating cells in dielectric-dependent PBE0. All were quenched with the learned potential PET-MAD. The channel's edges are HSE06's, with spin–orbit coupling. The code is our DFT code, but for the channel's lattice and spin–orbit shift and the permittivity, which are VASP's. The interfaces are abrupt, with no interlayer. A stack has a gap if r²SCAN gives it over 0.3 eV at its one k-point. The others are averaged in, and the barriers are unsound if they are the majority. The optical permittivity is from r²SCAN in VASP.", "check_against_measurements": {"summary": "Barriers for holes were compared with 18 photoemission values from three groups, mostly of simple oxides on GaN. A change of insulator within one group's values was 0.63 eV off, against 1.03 eV for predicting no change, but among the metal oxides alone it was hardly better than predicting no change. Barriers for electrons failed the same check (1.6 eV off, no better than no change), and oxynitrides, the interface's own dipole and the other properties are unchecked.", "properties": {"barrier for holes": {"bar": "missed, with an error in a change of 0.63 eV, where 0.5 was allowed and predicting no change gives 1.03", "least_change_taken_as_resolved": "0.65 eV"}}, "failed": {"barrier for electrons": "an error in a change of 1.63 eV, against a bar of 0.50 and 1.60 for predicting no change"}}, "known_limit": "Against 12 measured cases on GaN and SiC, ten of this method's conduction edges were within about 0.8 eV, as often high as low. MgO's was about 3 eV too low, and that of an oxide of Al and Ti 1.5 eV too high. So a change in the barrier for electrons between insulators was no better than predicting none.", "caveats": ["By our own rule, a cell is partly crystallised if its cations' strongest Bragg peak is over half a perfect crystal's. Glassy ones have 0.15 to 0.4 of it, and some lie between.", "The hybrid's gaps of these glasses can miss those of real films by about 2 eV either way. Silica's is 9.9 eV against a measured 8.9 (Afanas'ev and Stesmans, 2000), and MgO's barriers on GaN are 2.3 eV for holes and 0.1 for electrons, against a measured 1.2 and 2.8 (Supardan and colleagues, 2019)."], "percent_of_stacks_with_a_gap": 100.0, "channel_gap_ev": 3.137, "values": {"electron_barrier_ev": 0.105, "hole_barrier_ev": 0.561, "insulator_gap_ev": 3.802, "density_g_cm3": 5.453, "optical_permittivity": 4.674}, "standard_errors_of_sampling": {"electron_barrier_ev": 0.173, "hole_barrier_ev": 0.173, "insulator_gap_ev": 0.057, "density_g_cm3": 0.075, "optical_permittivity": 0.075}, "partly_crystallised_but_counted_with_the_rest": {"stacks": "0 of 10", "cells_of_the_glass": "0 of 6"}, "definitions": "The barrier for holes is the channel's valence edge less the insulator's, and that for electrons is the insulator's conduction edge less the channel's. By our own rule, the glass's valence edge passes over one filled level for every 20 anions, which in oxides usually puts it 0.2 to 0.7 eV under the highest, and with nitrogen can put it further. Its conduction edge passes over up to as many empty levels that are spread over fewer than ten atoms.", "run_times": ["r²SCAN and HSE06 on the channel's crystal in our DFT code (8 atoms): 8 s on 16 vCPUs (Intel Xeon).", "melt, quench and vibrations of the glass with PET-MAD, 6 runs (95 atoms): 594 to 1,835 s each on 4 vCPUs (AMD EPYC, Intel Xeon).", "r²SCAN relaxation of the glass in our DFT code, 6 runs (95 atoms): 384 to 1,148 s each on 16 vCPUs (Intel Xeon).", "levels of the glass in our DFT code, once with HSE06 and twice with dielectric-dependent PBE0, 6 runs (95 atoms): 436 to 797 s each on 16 vCPUs (Intel Xeon).", "melt and quench of the insulator on the channel with PET-MAD, 10 runs (271 atoms): 497 to 1,590 s each on 16 vCPUs (AMD EPYC, Intel Xeon).", "r²SCAN relaxation of the stack in our DFT code, 10 runs (367 atoms): 360 to 826 s each on 16 vCPUs (Intel Xeon)."]}